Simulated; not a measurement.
{"formula": "Y2Ti4Ga3N3", "space_group": "C2/c", "property": "orbital make-up of the electronic states", "method": {"name": "r²SCAN, with Löwdin's projections of the states", "program": "our DFT code", "known_error": "In our tests on 61 crystals, our DFT code and VASP agreed within 0.05 eV on a centre and 1 point on a share nine times in ten, but another choice of orbitals often changes a share by 10 to 60% of itself, and typically moves a centre by 0.1 eV, or by 0.3 for an early metal's d and 0.7 for a metal's p."}, "notes": ["Our DFT code projects the states on free atoms' orbitals, made orthogonal by Löwdin's method, and our own script averages over energy, so counts and shares are approximate.", "A shell's centre is the mean energy of the middle 80% of its filled states, over all its element's atoms, and its marks are the means around their 10% and 90% points. Its count includes its share of the bonds, so a formally empty shell has one too.", "What a shell has below the lowest energy that is counted, as in the 2s bands of N, O and F, is left out, so its count can be short.", "Energies are from the Fermi level, and states are counted down to −12 eV, or −17 for Ga 4s. A shell may have gaps between its marks, so its centre is a mean and needn't be a level. Weight in a distant band can pull a mark far out, and the centre too.", "Densities of states are of both spins, and are converged to about 5%, except beside narrow peaks and in dips. Those at the Fermi level are averaged over about 0.1 eV, so beside a steep edge they take in its tail.", "The rest of the states lies in shells that aren't named, such as most elements' outer s, or in no orbital, as between the atoms. Most metals' empty p shells aren't projected on, so their neighbours' counts and shares take in part of that weight.", "The d shell of Y is wide enough to take in part of the neighbours' states, so its weight in the filled states and at the Fermi level can be too high."], "structure": {"cell": {"a": 9.457, "b": 5.456, "c": 13.835, "beta": 103.2}, "sites": [["Y", "8f", 0.0425, 0.0809, 0.886], ["Ti", "8f", 0.1089, 0.4083, 0.0771], ["Ti", "8f", 0.2285, 0.4204, 0.4229], ["Ga", "4e", 0, 0.4332, 0.25], ["Ga", "8f", 0.2427, 0.1586, 0.2509], ["N", "4c", 0.25, 0.25, 0], ["N", "8f", 0.0865, 0.2596, 0.4998]], "relaxed_in": "r²SCAN", "starting_structure": "a calculated one from the Open Quantum Materials Database"}, "values": {"filled_shells": {"Y 4d": {"electrons_per_atom": 1.9, "centre_eV": -2.93, "lower_mark_eV": -6.3, "upper_mark_eV": -0.5}, "Ti 3d": {"electrons_per_atom": 2.7, "centre_eV": -2.6, "lower_mark_eV": -5.6, "upper_mark_eV": -0.4}, "Ga 4s": {"electrons_per_atom": 1.1, "centre_eV": -6.91, "lower_mark_eV": -9.6, "upper_mark_eV": -3.4}, "Ga 4p": {"electrons_per_atom": 2.4, "centre_eV": -3.04, "lower_mark_eV": -7.4, "upper_mark_eV": -1.1}, "N 2p": {"electrons_per_atom": 4.1, "centre_eV": -5.09, "lower_mark_eV": -6.1, "upper_mark_eV": -4.1}}, "states_at_the_fermi_level_per_eV_per_atom": 0.48, "mean_states_per_eV_per_atom_in_ranges_from_the_fermi_level": {"−1.5 to 0 eV": 0.42, "−0.3 to 0 eV": 0.36, "0 to 0.3 eV": 0.56, "0 to 1.5 eV": 0.57}, "shares_at_the_fermi_level_percent": {"Ti 3d": 60, "Y 4d": 21, "Ga 4p": 10, "N 2p": 3, "Ga 4s": 2, "the rest": 4}, "states_at_the_fermi_level_per_eV_per_atom_of_its_element": {"Y 4d": 0.6, "Ti 3d": 0.86, "Ga 4s": 0.045, "Ga 4p": 0.18, "N 2p": 0.057}}, "ground_state": {"method": "r²SCAN", "program": "our DFT code", "energy_above_hull_meV_per_atom": 18, "magnetic_order": "none"}, "notes_on_the_results": {"notes": ["Within 1.5 eV of the Fermi level the density of states, per eV and atom and averaged over about 0.1 eV, is highest (0.85) at −1.45 eV. It stays above half of that from −2.18 to −1.18 eV, which reaches beyond those 1.5 eV. Within 1.5 eV of the Fermi level it is lowest (0.30) at −0.85 eV."]}, "run_times": {"this_property": ["Our DFT code, r²SCAN single point with density of states (24 atoms, 8×8×8 k-mesh, 14×14×14 k-mesh for the density of states): 4.9 min on 16 vCPUs (AMD EPYC)."]}}